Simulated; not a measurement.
{"formula": "TiBr4", "space_group": "Pa-3", "property": "relaxed structure and ground state", "method": {"name": "optB86b-vdW", "program": "VASP 6.6.1", "in_general": "The crystal is relaxed with density functional theory in VASP, a plane-wave PAW code, using optB86b-vdW, a nonlocal van der Waals functional, with spin. DFT starts from a learned potential's guess (PET-MAD or PET-OMat) where that lies near the starting structure, and from the starting structure too where the guess goes far. A few collinear magnetic orders are tried wherever a moment survives, and the relaxation keeps the starting symmetry unless such an order lowers it. All this is at 0 K, for perfectly ordered crystals, without zero-point energy, spin–orbit coupling or a Hubbard U. VASP gives the energies, forces and stresses, and our own optimiser moves the atoms and the cell, with the stress corrected for the finite cutoff."}, "values": {"volume_Å3_per_atom": 34.24, "density_g_per_cm3": 3.56, "formation_energy_eV_per_atom": -1.182, "band_gap_eV": 2.61, "least_direct_gap_eV": 2.61, "magnetic_order": "none"}, "structure": {"cell": {"a": 11.106}, "sites": [["Ti", "8c", 0.1285, 0.1285, 0.1285], ["Br", "8c", 0.2495, 0.2495, 0.2495], ["Br", "24d", 0.0053, 0.2493, 0.0091]], "relaxed_in": "optB86b-vdW", "starting_structure": "a measured one from the Crystallography Open Database", "before_relaxation": {"space_group": "Pa-3", "cell": {"a": 11.258}, "sites": [["Ti", "8c", 0.1311, 0.1311, 0.1311], ["Br", "8c", 0.248, 0.248, 0.248], ["Br", "24d", 0.0094, 0.2482, 0.0165]]}}, "measured": ["Measured at an unlisted temperature: a = 11.258 Å (Zhurnal Neorganicheskoi Khimii 35, 882, 1990; COD 1535632). The relaxed volume is 4.0% smaller. In the measured cell, the relaxed fractional coordinates put every atom within 0.10 Å of its measured place."], "notes_on_the_results": {"notes": ["Relaxed TiBr₄: space group Pa-3, 40 atoms in the primitive cell, 34.24 Å³ per atom, 3.56 g/cm³", "Neighbours: Ti has 4 Br at 2.33 Å [TiBr₄ tetrahedron]. Br1 has 1 Ti at 2.33 Å. Br2 has 1 Ti at 2.33 Å.", "The strongest bonds, judged by their lengths, form separate TiBr₄ groups, and the shortest contact between those is Br–Br at 3.91 Å.", "Formation energy: −1.182 eV per atom, from ω-Ti (space group P6/mmm; optB86b-vdW puts this form 11 meV per atom lower than hcp Ti) and solid Br₂ (space group Cmce).", "Magnetism: no moments survive from a start with parallel spins.", "Band gap (optB86b-vdW): 2.61 eV, direct, at Γ."]}, "run_times": {"this_calculation": ["The learned potential PET-MAD, first guess at the structure, which DFT may not use (40 atoms): 17 s on 4 vCPUs (AMD EPYC).", "VASP, optB86b-vdW single point (40 atoms, 4 k-points, spin-polarised, light settings): 3.1 min on 32 vCPUs (AMD EPYC).", "The learned potential PET-OMat, finite-difference Hessian to precondition DFT's relaxation, 2 runs (40 atoms): 13 to 16 s each on 4 vCPUs (AMD EPYC).", "VASP, optB86b-vdW relaxation, 2 runs (40 atoms): 16 min (4 k-points, 6 steps) and 19 min (3×3×3 k-mesh, 3 steps) on 32 vCPUs (AMD EPYC).", "VASP, optB86b-vdW single point with band energies (40 atoms, 2×2×2 k-mesh, bands at 20 k-points): 10 min on 32 vCPUs (AMD EPYC).", "Together these used 26 vCPU-hours."]}}